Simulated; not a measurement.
{"material": "amorphous SiO₂/largely crystalline HfO₂ with an oxide layer of 50% Eu and 50% La", "family": "dipole layers between amorphous silica and largely crystalline hafnia", "design": {"dopant": "La", "codopant": "Eu", "share": 50}, "added_cations_1e14_per_cm2": {"Eu": 3.63, "La": 3.63}, "method": "Learned potentials made this structure. NEP89 quenched the two films, and PET-MAD relaxed them, and then, with every mass set to 25 u, melted the middle of the stack at 5000 K, held it at 3200 K for 4.5 ps, cooled it to 1400 K in 9 ps and then to 100 K, and relaxed it. r²SCAN in VASP at 420 eV (PAW, Γ point, dipole correction) then relaxed it for up to 12 steps, towards 0.12 eV/Å. Atoms tagged 0 stayed where the potentials put them, and those tagged 2 moved as one body. A threshold shift is the vacuum step of a blank, which is the same stack with a layer of HfO₂, less this stack's. The learned potential is poor for open 4f shells, so it melted Y in place of Eu, and only the DFT relaxation tells the two apart. There Eu is trivalent, with its 4f electrons held in the core, so their levels are left out of the gap. Our DFT code has no PAW file of Eu, Gd or Yb with 4f in the core, so VASP calculated these cells. The undoped ones are our DFT code's.", "check_against_measurements": "This method missed its check: for six elements, differences between mean shifts were 0.32 V off, where 0.25 was allowed and predicting no change gives 0.44. That supports a large change's direction, and not its size. The other quantities are unchecked. No measured shift was compared for Eu.", "limits": "There is no silicon channel, gate metal or fixed charge, and the layer was put at the interface by hand. The potentials have no explicit long-range electrostatics. PET-MAD's energies favour large dipoles more than r²SCAN's do, so it probably exaggerates differences between layers. The slab's free faces can set its gap. The melt's height is fixed by an assumed volume for each oxide, which the added thickness mostly repeats.", "note": "This is one small glass. Its step scatters from glass to glass by 0.6 to 1.2 V, depending on the layer, so only the mean of many is a prediction. A state's shares are of its weight inside VASP's PAW spheres, and another division would give other shares.", "zero_of_the_shifts": "The blank only adds HfO₂ to HfO₂, which should shift nothing, yet its vacuum step lies 0.26 ± 0.05 V from that of the stack with no layer, for an unknown cause. So the zero of these shifts is unsure by about that much, and those from the blank were mostly more negative than the measured ones.", "threshold_shift_of_all_cells_V": {"mean": -0.536, "standard_error": 0.068, "cells": 127, "mean_from_the_stack_with_no_layer": -0.275}, "r2SCAN": {"vacuum_step_hafnia_less_silica_eV": -0.597, "slab_gap_eV": 4.094, "highest_filled_state_shares": {"Si": 0.0, "O": 0.92, "Hf": 0.02, "Eu": 0.04, "La": 0.01}, "lowest_empty_state_shares": {"Si": 0.0, "O": 0.16, "Hf": 0.84, "Eu": 0.0, "La": 0.0}, "threshold_shift_V": -0.943, "largest_force_left_eV_per_angstrom": 0.485, "dopants": {"Eu": {"effective_coordination_number": 5.42, "oxygen_bond_angstrom": 2.311, "share_of_its_oxygens_on_Si": 0.37, "share_of_its_oxygens_on_Hf": 0.58}, "La": {"effective_coordination_number": 5.22, "oxygen_bond_angstrom": 2.454, "share_of_its_oxygens_on_Si": 0.7, "share_of_its_oxygens_on_Hf": 0.39}}, "Si_O_Si_bridges": 40, "oxygens_on_one_Si": 16, "O_O_bonds": 0}, "structure_from_the_learned_potentials": {"cell_angstrom": [10.5, 10.5, 30.0], "elements": "Si O Si O O O O Si Si Si O Si Si O O O O O Si O O O Si Si O O Si O O Si Si O Si O O O O O Si O O Si O O O O O Si Si O O O O Si Si O O O O O O Si Si O O O O Si O Si O O O Hf Hf O Hf Hf O Hf Hf O O O O O O O O O Hf Hf Hf O O O O O O O Hf Hf Hf Hf O O O O Hf O O O Hf O O Hf O O O O O Hf O O O O O Hf O O O O Hf O Hf Hf Hf Hf O O O O O Hf Eu O O La O Eu O La O O O Eu O Eu O O O O La La", "tags": "11111001000011011001110101010110000100111000010100101100000111001011101122211121121121111122211112121112121211111212221211212212111211111211122111111111111111111111", "positions_angstrom": [[6.251, 6.972, 9.728], [0.513, 4.84, 14.769], [1.863, 4.134, 10.698], [8.849, 2.133, 15.238], [9.44, 0.218, 10.416], [4.228, 0.771, 6.198], [3.615, 0.023, 8.552], [10.189, 6.226, 10.325], [8.544, 1.323, 6.314], [1.654, 8.799, 6.818], [7.317, 7.693, 6.295], [6.32, 3.353, 6.35], [7.472, 4.72, 11.001], [7.428, 3.423, 10.02], [10.498, 6.438, 8.739], [6.177, 5.688, 10.764], [8.729, 5.668, 10.651], [3.289, 8.769, 6.649], [4.272, 9.977, 7.167], [6.565, 8.407, 10.322], [0.48, 1.054, 12.393], [4.287, 4.2, 15.182], [1.027, 1.058, 6.029], [6.383, 2.3, 9.435], [3.034, 5.487, 8.215], [5.119, 2.092, 10.386], [7.544, 6.204, 6.938], [0.036, 7.597, 11.1], [8.376, 9.32, 8.178], [5.158, 7.851, 13.931], [7.696, 1.409, 14.294], [3.107, 3.1, 7.324], [0.102, 6.146, 7.159], [7.594, 2.522, 5.765], [7.888, 10.376, 5.898], [7.325, 10.382, 14.702], [9.104, 5.886, 6.631], [1.35, 9.315, 8.36], [1.937, 1.365, 11.756], [1.972, 9.064, 12.418], [0.634, 5.098, 11.018], [2.081, 4.222, 7.859], [1.308, 1.248, 7.635], [0.946, 4.78, 6.852], [2.177, 1.953, 5.251], [2.055, 3.0, 11.795], [8.712, 1.345, 7.958], [1.533, 7.683, 11.792], [7.343, 9.203, 6.898], [6.665, 4.953, 6.357], [4.037, 0.254, 17.526], [1.139, 9.95, 5.771], [7.041, 0.737, 9.6], [3.387, 6.22, 9.651], [8.544, 0.18, 9.082], [5.803, 9.532, 7.29], [6.145, 2.661, 7.828], [0.892, 7.412, 6.51], [7.179, 6.339, 8.516], [7.33, 4.341, 12.557], [1.501, 3.582, 9.225], [9.513, 0.417, 12.076], [2.012, 0.276, 8.746], [4.918, 3.121, 5.513], [3.317, 4.925, 10.7], [10.025, 1.533, 5.669], [1.875, 0.805, 10.225], [0.555, 6.408, 14.324], [4.694, 7.041, 9.238], [3.613, 2.255, 6.024], [2.486, 7.291, 10.48], [9.352, 9.513, 12.81], [2.074, 9.568, 22.9], [9.08, 7.897, 24.03], [0.341, 5.46, 22.422], [3.57, 2.942, 17.602], [9.049, 2.537, 21.81], [0.207, 0.031, 19.764], [9.09, 4.471, 22.928], [2.161, 1.106, 17.138], [5.673, 7.709, 20.148], [7.331, 6.652, 24.158], [7.35, 4.59, 16.481], [7.401, 1.025, 21.643], [5.578, 1.505, 23.605], [0.388, 8.725, 20.736], [7.302, 8.752, 20.767], [6.699, 7.687, 14.507], [9.067, 8.82, 16.099], [2.139, 5.231, 18.246], [3.821, 0.169, 23.437], [7.322, 0.169, 23.449], [5.578, 7.905, 24.024], [3.726, 8.717, 20.277], [9.066, 4.069, 18.633], [1.048, 7.323, 15.546], [5.648, 4.33, 18.581], [3.833, 9.091, 24.74], [0.18, 0.333, 17.664], [9.081, 1.501, 23.62], [4.068, 0.167, 19.586], [0.455, 8.769, 16.802], [8.451, 8.581, 14.292], [3.841, 5.464, 22.42], [3.962, 3.615, 21.273], [2.08, 1.505, 23.602], [7.29, 6.123, 20.451], [2.069, 6.998, 22.224], [0.539, 4.269, 19.122], [3.673, 1.073, 21.593], [9.177, 1.54, 19.83], [2.076, 3.134, 19.831], [2.092, 2.595, 21.818], [5.591, 4.477, 22.917], [0.467, 6.015, 20.396], [0.32, 0.167, 23.447], [5.571, 6.997, 22.218], [3.83, 6.65, 24.161], [5.763, 9.567, 19.093], [0.326, 9.087, 24.749], [4.7, 6.427, 13.361], [7.369, 0.263, 19.678], [7.32, 9.09, 24.749], [0.774, 2.941, 17.458], [2.09, 4.475, 22.919], [0.331, 6.646, 24.167], [7.347, 3.528, 21.385], [7.346, 5.461, 22.42], [0.22, 3.61, 21.282], [2.112, 0.534, 19.312], [8.994, 9.539, 19.171], [5.579, 9.57, 22.888], [7.454, 5.463, 18.365], [6.112, 7.131, 18.27], [3.707, 4.25, 19.171], [9.021, 7.753, 20.217], [5.64, 2.524, 21.799], [2.077, 7.9, 24.029], [8.945, 6.835, 18.481], [7.241, 0.953, 17.745], [0.452, 1.084, 21.607], [9.083, 6.994, 22.222], [9.074, 9.564, 22.903], [2.033, 7.501, 20.14], [9.178, 2.042, 17.458], [4.953, 9.098, 12.876], [6.433, 2.442, 14.457], [4.842, 4.236, 13.01], [1.379, 8.208, 18.43], [5.56, 3.117, 16.581], [9.468, 6.761, 14.015], [6.046, 9.283, 16.784], [8.346, 1.383, 12.733], [2.441, 1.906, 15.359], [1.53, 6.592, 13.026], [2.987, 9.973, 14.116], [1.795, 9.927, 15.946], [2.231, 3.99, 16.004], [3.296, 0.893, 12.451], [4.384, 8.537, 15.227], [5.576, 1.538, 19.967], [3.756, 6.076, 20.375], [8.545, 4.47, 14.549], [5.063, 10.183, 10.886]]}, "structure_after_r2SCAN": {"cell_angstrom": [10.5, 10.5, 30.0], "elements": "Si O Si O O O O Si Si Si O Si Si O O O O O Si O O O Si Si O O Si O O Si Si O Si O O O O O Si O O Si O O O O O Si Si O O O O Si Si O O O O O O Si Si O O O O Si O Si O O O Hf Hf O Hf Hf O Hf Hf O O O O O O O O O Hf Hf Hf O O O O O O O Hf Hf Hf Hf O O O O Hf O O O Hf O O Hf O O O O O Hf O O O O O Hf O O O O Hf O Hf Hf Hf Hf O O O O O Hf Eu O O La O Eu O La O O O Eu O Eu O O O O La La", "tags": "11111001000011011001110101010110000100111000010100101100000111001011101122211121121121111122211112121112121211111212221211212212111211111211122111111111111111111111", "positions_angstrom": [[6.276, 6.938, 9.745], [0.59, 4.52, 14.378], [1.881, 4.104, 10.692], [8.754, 1.7, 14.981], [9.533, 0.12, 10.334], [4.228, 0.771, 6.198], [3.615, 0.023, 8.552], [10.214, 6.205, 10.321], [8.544, 1.323, 6.314], [1.654, 8.799, 6.818], [7.317, 7.693, 6.295], [6.32, 3.353, 6.35], [7.53, 4.674, 10.934], [7.572, 3.441, 9.875], [10.498, 6.438, 8.739], [6.221, 5.63, 10.742], [8.748, 5.694, 10.675], [3.289, 8.769, 6.649], [4.272, 9.977, 7.167], [6.613, 8.378, 10.324], [0.508, 1.044, 12.358], [4.336, 3.758, 14.942], [1.027, 1.058, 6.029], [6.448, 2.333, 9.425], [3.034, 5.487, 8.215], [5.237, 2.236, 10.467], [7.544, 6.204, 6.938], [0.065, 7.584, 11.064], [8.376, 9.32, 8.178], [5.133, 7.459, 13.689], [7.624, 1.02, 14.002], [3.107, 3.1, 7.324], [0.102, 6.146, 7.159], [7.594, 2.522, 5.765], [7.888, 10.376, 5.898], [7.258, 9.971, 14.311], [9.104, 5.886, 6.631], [1.35, 9.315, 8.36], [1.996, 1.312, 11.752], [1.962, 9.11, 12.305], [0.646, 5.062, 11.02], [2.081, 4.222, 7.859], [1.308, 1.248, 7.635], [0.946, 4.78, 6.852], [2.177, 1.953, 5.251], [2.125, 2.96, 11.782], [8.712, 1.345, 7.958], [1.56, 7.699, 11.733], [7.343, 9.203, 6.898], [6.665, 4.953, 6.357], [4.079, -0.124, 17.237], [1.139, 9.95, 5.771], [7.057, 0.751, 9.607], [3.411, 6.201, 9.645], [8.544, 0.18, 9.082], [5.803, 9.532, 7.29], [6.145, 2.661, 7.828], [0.892, 7.412, 6.51], [7.179, 6.339, 8.516], [7.366, 4.129, 12.438], [1.502, 3.567, 9.218], [9.621, 0.271, 11.984], [2.012, 0.276, 8.746], [4.918, 3.121, 5.513], [3.331, 4.889, 10.666], [10.025, 1.533, 5.669], [1.878, 0.825, 10.208], [0.574, 6.131, 14.122], [4.724, 7.022, 9.251], [3.613, 2.255, 6.024], [2.497, 7.275, 10.431], [9.531, 9.377, 12.75], [2.136, 9.002, 22.562], [9.142, 7.33, 23.692], [0.403, 4.894, 22.084], [3.545, 2.522, 17.34], [9.102, 1.971, 21.485], [0.296, -0.561, 19.488], [9.152, 3.904, 22.59], [2.156, 0.704, 16.936], [5.71, 7.155, 19.838], [7.393, 6.085, 23.82], [7.471, 4.001, 16.269], [7.438, 0.464, 21.331], [5.64, 0.938, 23.267], [0.45, 8.159, 20.507], [7.387, 8.19, 20.418], [6.727, 7.321, 14.118], [8.962, 8.438, 15.806], [2.188, 4.856, 18.07], [3.883, -0.397, 23.099], [7.384, -0.398, 23.111], [5.64, 7.339, 23.686], [3.744, 8.16, 19.917], [9.097, 3.529, 18.502], [0.913, 6.863, 15.499], [5.697, 3.792, 18.327], [3.895, 8.525, 24.402], [0.186, -0.066, 17.435], [9.143, 0.934, 23.283], [4.132, -0.366, 19.248], [0.338, 8.396, 16.624], [8.469, 8.239, 13.958], [3.903, 4.897, 22.083], [4.023, 3.05, 20.946], [2.142, 0.938, 23.265], [7.359, 5.574, 20.14], [2.131, 6.431, 21.886], [0.588, 3.778, 18.858], [3.744, 0.518, 21.266], [9.207, 0.924, 19.576], [2.123, 2.659, 19.525], [2.152, 2.022, 21.486], [5.653, 3.911, 22.58], [0.464, 5.502, 20.091], [0.382, -0.4, 23.11], [5.633, 6.43, 21.88], [3.892, 6.083, 23.823], [5.793, 8.997, 18.803], [0.388, 8.52, 24.411], [4.628, 6.033, 13.196], [7.443, -0.354, 19.405], [7.382, 8.523, 24.411], [0.796, 2.542, 17.173], [2.152, 3.908, 22.581], [0.393, 6.079, 23.829], [7.405, 2.96, 21.073], [7.408, 4.895, 22.082], [0.274, 3.049, 20.961], [2.168, 0.053, 19.045], [9.109, 8.941, 18.827], [5.642, 9.003, 22.55], [7.507, 4.9, 18.12], [6.188, 6.565, 17.984], [3.763, 3.765, 18.91], [9.116, 7.172, 19.898], [5.702, 1.952, 21.476], [2.139, 7.334, 23.691], [9.017, 6.257, 18.151], [7.306, 0.294, 17.468], [0.526, 0.527, 21.288], [9.146, 6.427, 21.884], [9.136, 8.998, 22.565], [2.077, 6.95, 19.812], [9.143, 1.595, 17.223], [4.854, 8.712, 12.645], [6.309, 1.969, 14.109], [4.862, 3.811, 12.74], [1.321, 7.897, 18.242], [5.558, 2.556, 16.316], [9.5, 6.445, 13.74], [6.24, 8.687, 16.516], [8.311, 1.133, 12.477], [2.505, 1.44, 15.122], [1.61, 6.616, 12.968], [3.097, 9.805, 14.077], [1.742, 9.487, 15.782], [2.273, 3.64, 15.718], [3.4, 0.84, 12.366], [4.478, 8.154, 15.042], [5.656, 0.96, 19.65], [3.87, 5.55, 20.079], [8.66, 4.074, 14.332], [5.138, 10.164, 10.93]]}, "run_times": ["melt and quench of 2 cells with the learned potential PET-MAD, 64 runs (164 atoms): 2,066 to 4,894 s each on 4 vCPUs (AMD EPYC, Intel Xeon).", "r²SCAN relaxation in VASP, 127 runs (164 atoms): 2,316 to 6,812 s each on 16 vCPUs (AMD EPYC, Intel Xeon).", "HSE06 single point in VASP, 4 runs (164 atoms): 1,960 to 2,099 s each on 16 vCPUs (AMD EPYC)."]}